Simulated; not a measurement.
{"step": "Me-amd* + N2H4* → HMe-amd* + NH2NH*", "abbreviations": {"HMe-amd": "N,N'-dimethylacetamidine, C4H10N2", "Me-amd": "N,N'-dimethylacetamidinate, C4H9N2"}, "face": "Rh(111)", "about": "Part of a network of reactions for the thermal atomic layer deposition of Rh on itself. The slab was cut from the crystal at rev-vdW-DF2's lattice (a = 3.811 Å), and is 6.6 Å thick, with its lowest 50% of atoms held. In rev-vdW-DF2's tests of this slab with Cl, CO and an adatom, a finer k-mesh than the energies' moved an energy of adsorption by up to 0.01 eV (0.6%), a wider cell (where the site was the same) by 0.04 eV (2.1%), and more held layers by 0.06 eV (3.0%), where the percentages are of those energies' mean size. The clean slab has no moment in rev-vdW-DF2, but r²SCAN+rVV10 has a magnetic state that is 3 meV an atom lower, which isn't used.", "method": "Plane-wave PAW DFT in our DFT code. rev-vdW-DF2 made the structures and vibrations, from starts that learned potentials proposed, and r²SCAN+rVV10, optB88-vdW and RPBE are single points on those structures. optB88-vdW is close kin to rev-vdW-DF2, so their agreement shows little, and RPBE has no dispersion, so it binds large fragments too weakly. A star marks what is adsorbed. Each fragment is alone in its cell on a clean face, where a film that grows is crowded and rough. Energies are electronic, with no zero-point energy unless they say so. The slab is Rh64, with its lowest 32 atoms held, in a cell of 1.01 nm² by 25 Å, with a dipole correction. Its k-mesh is 2×2 shifted for structures and 3×3 shifted for energies, which are extrapolated from a Gaussian smearing of 0.2 eV. Each energy had a search for lower electronic states. rev-vdW-DF2's also tested for a magnet, and the other methods have spin only where it found one. Wavenumbers are with the slab held still, so by the reduced mass the stretch of a bond to one of its atoms is too low, by up to about half where that atom is much the lighter. Reactants and products are each at their lowest found, and apart, from runs that aren't among those timed here. Atoms count as bonded within 1.22 times the sum of their covalent radii plus 0.1 Å, and hollows of different stacking aren't told apart.", "search": "The learned potential PET-MAD began 18 scans and 40 guesses with the bonds half made, and refined the lowest, which it also tried at 24 other places. Another learned potential climbed from 32 copies of the lowest tops. DFT tried 3 of the lowest paths, and a lower one may exist. Moves between sites and conformers are taken to be faster than the step. One calculator jumped between all these structures, which is the likely cause of any warning on its trajectory's energy.", "known_errors": ["Against 15 barriers of small molecules on Ru, Rh, Ir and NiAl, derived from measurements (three are those of functionals that match molecular beams, one of them RPBE), the mean absolute error was 0.41 eV (46% of the mean size) in rev-vdW-DF2, 0.50 (55%) in r²SCAN+rVV10, 0.35 (39%) in optB88-vdW and 0.16 (18%) in RPBE. On average rev-vdW-DF2 put the 7 from the gas 0.56 eV (77%) too low, the 5 splittings on the surface 0.29 eV (31%) too low and the 3 recombinations 0.28 eV (22%) too high. In rev-vdW-DF2, 29 differences between them of over 0.2 eV (0.87 on average) were 58% off, and 86% had the right sign. So rev-vdW-DF2 missed our pass mark (0.2 eV and 25%, with differences under 50% off and 85% right in sign). RPBE met it. Trends between faces are barely tested. No measured case had a halogen, a precursor or a large ligand, or was on Mo or a silicide.", "A random 162 steps were searched again on PET-MAD alone, about three times as hard and from another seed. In rev-vdW-DF2 its top was over 0.1 eV lower (about 14% of a typical barrier) in 24, and that much higher in 11. Only 10 of the lower ones were converged saddles that lead to the products, and those were at most 0.5 eV lower.", "As a test of the program alone, VASP made r²SCAN+rVV10 single points on the same structures for 1099 steps of smaller fragments without spin. Its barriers differed from our DFT code's by a mean 0.004 eV (0.6% of their mean size), and by at most 0.03."], "outcome": "The top is a saddle that was converged on DFT's forces, with a negative curvature along its mode. DFT relaxations from its two sides gave the structures before and after it. Those could stop at 0.05 eV/Å, so either may be a shelf and no true minimum.", "top_above_the_reactants_eV": {"rev-vdW-DF2": 0.48, "r²SCAN+rVV10": 0.48, "optB88-vdW": 0.55, "RPBE": 0.97, "range": "0.49 eV, 79% of their mean size (0.07 eV without RPBE)"}, "reaction_energy_eV": {"rev-vdW-DF2": -0.36, "r²SCAN+rVV10": -0.43, "optB88-vdW": -0.28, "RPBE": 0.07, "range": "0.50 eV, 175% of their mean size (0.15 eV without RPBE)", "signs": "differ, but only by RPBE's"}, "rates": {"about": "By transition-state theory, at kT/h over the highest in free energy of the top and the two sides, with no tunnelling, diffusion or count of equivalent paths. Where two fragments meet, a constant is per site, and is to be multiplied by both coverages. The adsorbate's atoms vibrate harmonically on a rigid slab, with imaginary modes and those under 50 cm⁻¹ raised to that, which understates the entropy of what is loosely bound.", "°C": [200, 300, 400], "forward": {"rev-vdW-DF2_zero_point_change_to_the_top_eV": -0.15, "rev-vdW-DF2_prefactor_over_the_top_at_300_°C_per_s": "3.6e+10", "log10_rate_constant_per_s": {"rev-vdW-DF2": [7.0, 7.6, 8.0], "r²SCAN+rVV10": [7.1, 7.7, 8.1], "optB88-vdW": [6.4, 7.1, 7.6], "RPBE": [1.8, 3.3, 4.4], "range": [5.3, 4.4, 3.7], "range_without_RPBE": [0.7, 0.6, 0.5]}}, "backward": {"rev-vdW-DF2_zero_point_change_to_the_top_eV": -0.16, "rev-vdW-DF2_prefactor_over_the_top_at_300_°C_per_s": "7.1e+12", "log10_rate_constant_per_s": {"rev-vdW-DF2": [5.5, 6.9, 7.8], "r²SCAN+rVV10": [4.8, 6.3, 7.3], "optB88-vdW": [5.7, 7.0, 7.9], "RPBE": [4.9, 6.3, 7.3], "range": [0.9, 0.7, 0.6], "range_without_RPBE": [0.9, 0.7, 0.6]}}}, "in_rev-vdW-DF2": {"apart": {"Me-amd*": "N to 1 Rh (×2)", "N2H4*": "N to 1 Rh (×2)", "HMe-amd*": "N to 2 Rh; C to 1 Rh; N to 1 Rh", "NH2NH*": "N to 2 Rh; N to 1 Rh"}, "along_the_path": {"before": {"eV_against_the_top_on_the_structures_mesh": -0.18, "parting_N16–H18_Å": 1.06, "forming_N5–H18_Å": 1.85, "bonded": "N to 1 Rh (×3); C to 1 Rh; N to 2 Rh"}, "top": {"eV_against_the_top_on_the_structures_mesh": 0.0, "parting_N16–H18_Å": 1.31, "forming_N5–H18_Å": 1.32, "bonded": "N to 1 Rh (×3); C to 1 Rh; N to 2 Rh"}, "after": {"eV_against_the_top_on_the_structures_mesh": -0.29, "parting_N16–H18_Å": 2.05, "forming_N5–H18_Å": 1.04, "bonded": "N to 1 Rh (×3); C to 1 Rh; N to 2 Rh"}}, "at_the_top": {"bonds_to_the_slab_Å": {"N5–Rh(s)": [2.15], "C6–Rh(s)": [2.09], "N11–Rh(s)": [2.03, 2.17], "N16–Rh(s)": [2.09], "N19–Rh(s)": [2.15]}, "own_bonds_Å": {"C1–N5": 1.47, "N5–C6": 1.46, "C6–C7": 1.52, "C6–N11": 1.46, "N11–C12": 1.47, "N5–H18": 1.32, "N16–H18": 1.31, "N16–N19": 1.46}, "bader_charge_e": -0.4, "bader_charges_e": {"C1": 0.31, "N5": -0.97, "C6": 0.53, "C7": 0.02, "N11": -0.91, "C12": 0.31, "N16": -0.68, "N19": -0.66}, "work_function_eV": {"clean": 5.43, "with_it": 3.57}, "d_band_centre_of_the_bonded_atoms_when_clean_eV": -1.77, "largest_move_of_a_slab_atom_Å": 0.19, "wavenumbers_cm-1": "1255i 116 126 128 166 187 199 206 236 261 278 281 320 335 350 358 372 457 483 511 552 582 642 744 753 846 858 992 1007 1032 1036 1056 1066 1073 1115 1128 1157 1173 1281 1336 1368 1381 1400 1402 1407 1414 1420 1429 1442 1537 1609 2872 2881 2890 2929 2953 2979 2989 2995 3029 3260 3322 3357", "structure_Å": "C1 0.00 0.00 2.91; H2 -0.45 0.96 2.59; H3 -0.79 -0.75 2.81; H4 0.29 0.08 3.98; N5 1.15 -0.37 2.08; C6 2.16 0.68 1.95; C7 2.15 1.76 3.03; H8 3.00 2.44 2.84; H9 1.24 2.36 3.00; H10 2.26 1.33 4.04; N11 3.49 0.16 1.67; C12 4.25 -0.33 2.83; H13 3.66 -1.08 3.39; H14 5.18 -0.80 2.49; H15 4.50 0.50 3.51; N16 1.34 -2.96 2.08; H17 1.87 -3.56 2.72; H18 1.40 -1.66 2.23; N19 -0.07 -3.35 2.12; H20 -0.60 -2.77 2.78; H21 -0.16 -4.35 2.39; Rh(s) 0.55 -0.82 0.06; Rh(s) 1.86 1.46 0.04; Rh(s) 3.30 -0.97 -0.01; Rh(s) 4.53 1.34 0.18; Rh(s) 1.89 -3.27 0.09; Rh(s) -0.78 -3.26 0.10"}}, "run_times": ["a search for a fragment's poses with the learned potential PET-MAD (79 atoms): 257 s on 16 vCPUs (AMD EPYC).", "a search for a step's saddles with the learned potential PET-MAD (85 atoms): 1,391 s on 16 vCPUs (AMD EPYC).", "rev-vdW-DF2 search for a saddle and its ends in our DFT code, with the learned potential PET-MAD choosing the steps (85 atoms): 2,001 s on 16 vCPUs (Intel Xeon).", "rev-vdW-DF2 relaxation of a slab in our DFT code (64 atoms): 27 s on 16 vCPUs (AMD EPYC).", "rev-vdW-DF2 single point on a slab in our DFT code, with a search for lower electronic states, 3 runs (64 to 85 atoms): 18 to 282 s each on 16 vCPUs (AMD EPYC).", "r²SCAN+rVV10 single point on a slab in our DFT code, with a search for lower electronic states, 2 runs (64 to 85 atoms): 101 to 508 s each on 16 vCPUs (AMD EPYC, Intel Xeon).", "optB88-vdW single point on a slab in our DFT code, with a search for lower electronic states, 2 runs (64 to 85 atoms): 40 to 56 s each on 16 vCPUs (AMD EPYC).", "RPBE single point on a slab in our DFT code, with a search for lower electronic states, 2 runs (64 to 85 atoms): 29 to 47 s each on 16 vCPUs (AMD EPYC).", "searches for saddles and their ends with a learned potential, and not DFT (85 atoms): 5 s on one shared H100.", "rev-vdW-DF2 force constants of an adsorbate by finite differences in our DFT code, 4 runs (85 atoms): 382 to 1,584 s each on 16 vCPUs (AMD EPYC, Intel Xeon)."]}